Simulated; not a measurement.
{"series": "Ions by the loss of Cl from CFCl2X, in the gas", "what_changes": "the ligand X", "about": "These values are gathered from the members' own records, and the series may have further members that aren't given here. A pair of members is compared in the methods that have both. The methods disagree on it if two put it in opposite orders, each by more than any stated margin, and it's otherwise too close to tell if one is within that margin. Signs are counted likewise. A percentage is null where the mean size is within the margin. Agreement between methods doesn't show that they're right.", "quantities": [{"quantity": "the threshold at 0 K of dissociative attachment, with the electron on what is lost, in eV", "methods_and_checks": ["A threshold is the least energy that an electron has to bring for the parts at rest, with no barrier or resonance calculated, and a negative one means that the step gives out energy. Single points in PySCF, in a triple-zeta basis with diffuse functions (quadruple zeta for CCSD(T)), on ωB97X-D3(BJ) structures, with a shared spin–orbit shift and, unless the value is vertical, zero-point energy. A member may never have been made. Each ion has the lowest form that any start reached. Other isomers weren't searched for, and may lie lower. Thresholds of attachment aren't checked against measurements."], "members": [{"member": "e⁻ + CHFCl2 → CHFCl + Cl⁻ (X = H)", "ωB97M-V": -0.13, "PBE0-D3(BJ)": -0.17, "r²SCAN-D4": -0.29, "B2GP-PLYP-D3(BJ)": -0.2, "CCSD(T)": -0.12}, {"member": "e⁻ + CFCl2Br → CFClBr + Cl⁻ (X = Br)", "ωB97M-V": -0.35, "PBE0-D3(BJ)": -0.43, "r²SCAN-D4": -0.55, "B2GP-PLYP-D3(BJ)": -0.42, "CCSD(T)": -0.35}, {"member": "e⁻ + CFCl2I → CFClI + Cl⁻ (X = I)", "ωB97M-V": -0.39, "PBE0-D3(BJ)": -0.47, "r²SCAN-D4": -0.59, "B2GP-PLYP-D3(BJ)": -0.45, "CCSD(T)": -0.39}], "agreement": {"margin": 0.05, "all methods": {"on_each_member's_sign": {"agree": 3, "disagree": 0}, "on_each_pair's_order": {"agree": 2, "disagree": 0, "too_close_to_tell": 1}}, "PBE0-D3(BJ) against ωB97M-V": {"on_each_member's_sign": {"agree": 3, "disagree": 0}, "on_each_pair's_order": {"agree": 2, "disagree": 0, "too_close_to_tell": 1}, "mean_difference": -0.0667, "mean_absolute_difference_as_percent_of_the_mean_size": 23.0, "mean_absolute_difference_in_changes_between_members_as_percent_of_their_mean_size": 15.4}, "r²SCAN-D4 against ωB97M-V": {"on_each_member's_sign": {"agree": 3, "disagree": 0}, "on_each_pair's_order": {"agree": 2, "disagree": 0, "too_close_to_tell": 1}, "mean_difference": -0.187, "mean_absolute_difference_as_percent_of_the_mean_size": 64.4, "mean_absolute_difference_in_changes_between_members_as_percent_of_their_mean_size": 15.4}, "B2GP-PLYP-D3(BJ) against ωB97M-V": {"on_each_member's_sign": {"agree": 3, "disagree": 0}, "on_each_pair's_order": {"agree": 2, "disagree": 0, "too_close_to_tell": 1}, "mean_difference": -0.0667, "mean_absolute_difference_as_percent_of_the_mean_size": 23.0, "mean_absolute_difference_in_changes_between_members_as_percent_of_their_mean_size": 3.8}, "CCSD(T) against ωB97M-V": {"on_each_member's_sign": {"agree": 3, "disagree": 0}, "on_each_pair's_order": {"agree": 2, "disagree": 0, "too_close_to_tell": 1}, "mean_difference": 0.00333, "mean_absolute_difference_as_percent_of_the_mean_size": 1.1, "mean_absolute_difference_in_changes_between_members_as_percent_of_their_mean_size": 3.8}}}, {"quantity": "the threshold at 0 K of dissociative ionisation, in eV", "methods_and_checks": ["A threshold is the least energy that an electron has to bring for the parts at rest, with no barrier or resonance calculated, and a negative one means that the step gives out energy. Single points in PySCF, in a triple-zeta basis with diffuse functions (quadruple zeta for CCSD(T)), on ωB97X-D3(BJ) structures, with a shared spin–orbit shift and, unless the value is vertical, zero-point energy. A member may never have been made. Each ion has the lowest form that any start reached. Other isomers weren't searched for, and may lie lower. The check that follows covers only the members that are marked as within it. On 16 measured thresholds of dissociative ionisation (of halomethanes, three hydrides and three carbonyls), ωB97M-V is off by a mean of 0.25 eV (2.1%), which passes the limit of 3% that was set beforehand, as do its trends."], "members": [{"member": "e⁻ + CHFCl2 → CHFCl⁺ + Cl + 2 e⁻ (X = H)", "note": "It's within the check.", "ωB97M-V": 11.79, "PBE0-D3(BJ)": 11.85, "r²SCAN-D4": 11.81, "B2GP-PLYP-D3(BJ)": 11.72, "CCSD(T)": 11.82}, {"member": "e⁻ + CFCl2Br → CFClBr⁺ + Cl + 2 e⁻ (X = Br)", "note": "It's within the check.", "ωB97M-V": 11.24, "PBE0-D3(BJ)": 11.21, "r²SCAN-D4": 11.15, "B2GP-PLYP-D3(BJ)": 11.15, "CCSD(T)": 11.28}, {"member": "e⁻ + CFCl2I → CFClI⁺ + Cl + 2 e⁻ (X = I)", "note": "It's within the check.", "ωB97M-V": 11.03, "PBE0-D3(BJ)": 10.99, "r²SCAN-D4": 10.91, "B2GP-PLYP-D3(BJ)": 10.91, "CCSD(T)": 11.02}], "agreement": {"margin": 0.05, "all methods": {"on_each_member's_sign": {"agree": 3, "disagree": 0}, "on_each_pair's_order": {"agree": 3, "disagree": 0}}, "PBE0-D3(BJ) against ωB97M-V": {"on_each_member's_sign": {"agree": 3, "disagree": 0}, "on_each_pair's_order": {"agree": 3, "disagree": 0}, "mean_difference": -0.00333, "mean_absolute_difference_as_percent_of_the_mean_size": 0.4, "mean_absolute_difference_in_changes_between_members_as_percent_of_their_mean_size": 13.2}, "r²SCAN-D4 against ωB97M-V": {"on_each_member's_sign": {"agree": 3, "disagree": 0}, "on_each_pair's_order": {"agree": 3, "disagree": 0}, "mean_difference": -0.0633, "mean_absolute_difference_as_percent_of_the_mean_size": 0.7, "mean_absolute_difference_in_changes_between_members_as_percent_of_their_mean_size": 18.4}, "B2GP-PLYP-D3(BJ) against ωB97M-V": {"on_each_member's_sign": {"agree": 3, "disagree": 0}, "on_each_pair's_order": {"agree": 3, "disagree": 0}, "mean_difference": -0.0933, "mean_absolute_difference_as_percent_of_the_mean_size": 0.8, "mean_absolute_difference_in_changes_between_members_as_percent_of_their_mean_size": 6.6}, "CCSD(T) against ωB97M-V": {"on_each_member's_sign": {"agree": 3, "disagree": 0}, "on_each_pair's_order": {"agree": 3, "disagree": 0}, "mean_difference": 0.02, "mean_absolute_difference_as_percent_of_the_mean_size": 0.2, "mean_absolute_difference_in_changes_between_members_as_percent_of_their_mean_size": 6.6}}}, {"quantity": "the threshold at 0 K of dissociative attachment, with the electron on what remains, in eV", "methods_and_checks": ["A threshold is the least energy that an electron has to bring for the parts at rest, with no barrier or resonance calculated, and a negative one means that the step gives out energy. Single points in PySCF, in a triple-zeta basis with diffuse functions (quadruple zeta for CCSD(T)), on ωB97X-D3(BJ) structures, with a shared spin–orbit shift and, unless the value is vertical, zero-point energy. A member may never have been made. Each ion has the lowest form that any start reached. Other isomers weren't searched for, and may lie lower. Thresholds of attachment aren't checked against measurements."], "members": [{"member": "e⁻ + CHFCl2 → CHFCl⁻ + Cl (X = H)", "ωB97M-V": 2.3, "PBE0-D3(BJ)": 2.43, "r²SCAN-D4": 2.35, "B2GP-PLYP-D3(BJ)": 2.27, "CCSD(T)": 2.26}, {"member": "e⁻ + CFCl2Br → CFClBr⁻ + Cl (X = Br)", "ωB97M-V": 1.02, "PBE0-D3(BJ)": 1.07, "r²SCAN-D4": 0.91, "B2GP-PLYP-D3(BJ)": 0.96, "CCSD(T)": 0.94}, {"member": "e⁻ + CFCl2I → CFClI⁻ + Cl (X = I)", "ωB97M-V": 0.89, "PBE0-D3(BJ)": 0.91, "r²SCAN-D4": 0.73, "B2GP-PLYP-D3(BJ)": 0.84, "CCSD(T)": 0.8}], "agreement": {"margin": 0.05, "all methods": {"on_each_member's_sign": {"agree": 3, "disagree": 0}, "on_each_pair's_order": {"agree": 3, "disagree": 0}}, "PBE0-D3(BJ) against ωB97M-V": {"on_each_member's_sign": {"agree": 3, "disagree": 0}, "on_each_pair's_order": {"agree": 3, "disagree": 0}, "mean_difference": 0.0667, "mean_absolute_difference_as_percent_of_the_mean_size": 4.8, "mean_absolute_difference_in_changes_between_members_as_percent_of_their_mean_size": 7.8}, "r²SCAN-D4 against ωB97M-V": {"on_each_member's_sign": {"agree": 3, "disagree": 0}, "on_each_pair's_order": {"agree": 3, "disagree": 0}, "mean_difference": -0.0733, "mean_absolute_difference_as_percent_of_the_mean_size": 7.6, "mean_absolute_difference_in_changes_between_members_as_percent_of_their_mean_size": 14.9}, "B2GP-PLYP-D3(BJ) against ωB97M-V": {"on_each_member's_sign": {"agree": 3, "disagree": 0}, "on_each_pair's_order": {"agree": 3, "disagree": 0}, "mean_difference": -0.0467, "mean_absolute_difference_as_percent_of_the_mean_size": 3.3, "mean_absolute_difference_in_changes_between_members_as_percent_of_their_mean_size": 2.1}, "CCSD(T) against ωB97M-V": {"on_each_member's_sign": {"agree": 3, "disagree": 0}, "on_each_pair's_order": {"agree": 3, "disagree": 0}, "mean_difference": -0.07, "mean_absolute_difference_as_percent_of_the_mean_size": 5.0, "mean_absolute_difference_in_changes_between_members_as_percent_of_their_mean_size": 3.5}}}]}